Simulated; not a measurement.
{"material": "amorphous P₀.₉Ta₀.₁O₂.₅ on GaN", "family": "amorphous insulators on GaN and silicon carbide", "design": {"channel": "GaN", "host": "P", "guest": "Ta", "share": 0.1, "nitrogen": 0}, "what": "one periodic stack of amorphous P₀.₉Ta₀.₁O₂.₅ and GaN(0001), with two interfaces", "formula": "Ga120Ta3H18N120O89P29", "method": "Quenched from the melt with the learned potential PET-MAD, and partly relaxed in r²SCAN with the channel's inner planes held. The barriers use this stack's line-up, HSE06 edges for the channel, and dielectric-dependent PBE0 edges for the vibrating glass. The channel is two mirrored halves, whose backs are capped with hydrogen and face each other across a gap.", "check_against_measurements": {"summary": "Barriers for holes were compared with 18 photoemission values from three groups, mostly of simple oxides on GaN. A change of insulator within one group's values was 0.63 eV off, against 1.03 eV for predicting no change, but among the metal oxides alone it was hardly better than predicting no change. Barriers for electrons failed the same check (1.6 eV off, no better than no change), and oxynitrides, the interface's own dipole and the other properties are unchecked.", "properties": {"barrier for holes": {"bar": "missed, with an error in a change of 0.63 eV, where 0.5 was allowed and predicting no change gives 1.03", "least_change_taken_as_resolved": "0.65 eV"}}, "failed": {"barrier for electrons": "an error in a change of 1.63 eV, against a bar of 0.50 and 1.60 for predicting no change"}}, "known_limit": "Against 12 measured cases on GaN and SiC, ten of this method's conduction edges were within about 0.8 eV, as often high as low. MgO's was about 3 eV too low, and that of an oxide of Al and Ti 1.5 eV too high. So a change in the barrier for electrons between insulators was no better than predicting none.", "caveats": ["By our own rule, a cell is partly crystallised if its cations' strongest Bragg peak is over half a perfect crystal's. Glassy ones have 0.15 to 0.4 of it, and some lie between.", "The hybrid's gaps of these glasses can miss those of real films by about 2 eV either way. Silica's is 9.9 eV against a measured 8.9 (Afanas'ev and Stesmans, 2000), and MgO's barriers on GaN are 2.3 eV for holes and 0.1 for electrons, against a measured 1.2 and 2.8 (Supardan and colleagues, 2019)."], "quench_ps": 13.8, "partly_crystallised": false, "strongest_bragg_peak_of_the_cations": 0.241, "barriers_ev": {"electrons": null, "holes": null}, "r2scan_gap_at_one_k_point_ev": 0.117, "largest_force_left_ev_angstrom": 0.373, "structure_from_learned_potential": {"lattice_angstrom": [[9.567, 5.524, 0.0], [-9.567, 5.524, 0.0], [0.0, 0.0, 49.13]], "sites_fractional": [["Ga", 0.0017, 0.499, 0.569], ["Ga", 0.1638, 0.8309, 0.5713], ["Ga", 0.0011, 0.0022, 0.5706], ["Ga", 0.168, 0.3349, 0.572], ["Ga", 0.3323, 0.6651, 0.5698], ["Ga", 0.3359, 0.1693, 0.571], ["Ga", 0.501, 0.4966, 0.5708], ["Ga", 0.6739, 0.8359, 0.5709], ["Ga", 0.5018, 0.0001, 0.5663], ["Ga", 0.6674, 0.3341, 0.5697], ["Ga", 0.8394, 0.6675, 0.5718], ["Ga", 0.8367, 0.1628, 0.5708], ["N", 0.168, 0.6693, 0.557], ["N", 0.3332, 0.9989, 0.5592], ["N", 0.1708, 0.1705, 0.5586], ["N", 0.3365, 0.4998, 0.5579], ["N", 0.5022, 0.8327, 0.5589], ["N", 0.5011, 0.3321, 0.5564], ["N", 0.6696, 0.6652, 0.5595], ["N", 0.8364, 0.9995, 0.5564], ["N", 0.6689, 0.1665, 0.5584], ["N", 0.8346, 0.4992, 0.5579], ["N", 0.0011, 0.8354, 0.5578], ["N", 0.0001, 0.3302, 0.5576], ["Ga", 0.1667, 0.6674, 0.5177], ["Ga", 0.3319, 0.9999, 0.518], ["Ga", 0.1671, 0.1677, 0.5185], ["Ga", 0.3335, 0.499, 0.5183], ["Ga", 0.5005, 0.832, 0.5178], ["Ga", 0.4998, 0.3333, 0.5176], ["Ga", 0.6673, 0.6661, 0.5188], ["Ga", 0.8343, 0.0001, 0.5176], ["Ga", 0.6685, 0.1679, 0.5177], ["Ga", 0.8337, 0.5004, 0.518], ["Ga", 0.9997, 0.8337, 0.5182], ["Ga", 0.0004, 0.3325, 0.5181], ["N", 0.0, 0.5, 0.5052], ["N", 0.1667, 0.8333, 0.5052], ["N", 0.0, 0.0, 0.5052], ["N", 0.1667, 0.3333, 0.5052], ["N", 0.3333, 0.6667, 0.5052], ["N", 0.3333, 0.1667, 0.5052], ["N", 0.5, 0.5, 0.5052], ["N", 0.6667, 0.8333, 0.5052], ["N", 0.5, 0.0, 0.5052], ["N", 0.6667, 0.3333, 0.5052], ["N", 0.8333, 0.6667, 0.5052], ["N", 0.8333, 0.1667, 0.5052], ["Ga", 0.0, 0.5, 0.4654], ["Ga", 0.1667, 0.8333, 0.4654], ["Ga", 0.0, 0.0, 0.4654], ["Ga", 0.1667, 0.3333, 0.4654], ["Ga", 0.3333, 0.6667, 0.4654], ["Ga", 0.3333, 0.1667, 0.4654], ["Ga", 0.5, 0.5, 0.4654], ["Ga", 0.6667, 0.8333, 0.4654], ["Ga", 0.5, 0.0, 0.4654], ["Ga", 0.6667, 0.3333, 0.4654], ["Ga", 0.8333, 0.6667, 0.4654], ["Ga", 0.8333, 0.1667, 0.4654], ["N", 0.1667, 0.6667, 0.4523], ["N", 0.3333, 1.0, 0.4523], ["N", 0.1667, 0.1667, 0.4523], ["N", 0.3333, 0.5, 0.4523], ["N", 0.5, 0.8333, 0.4523], ["N", 0.5, 0.3333, 0.4523], ["N", 0.6667, 0.6667, 0.4523], ["N", 0.8333, 1.0, 0.4523], ["N", 0.6667, 0.1667, 0.4523], ["N", 0.8333, 0.5, 0.4523], ["N", 0.0, 0.8333, 0.4523], ["N", 1.0, 0.3333, 0.4523], ["Ga", 0.1667, 0.6667, 0.4125], ["Ga", 0.3333, 1.0, 0.4125], ["Ga", 0.1667, 0.1667, 0.4125], ["Ga", 0.3333, 0.5, 0.4125], ["Ga", 0.5, 0.8333, 0.4125], ["Ga", 0.5, 0.3333, 0.4125], ["Ga", 0.6667, 0.6667, 0.4125], ["Ga", 0.8333, 1.0, 0.4125], ["Ga", 0.6667, 0.1667, 0.4125], ["Ga", 0.8333, 0.5, 0.4125], ["Ga", 0.0, 0.8333, 0.4125], ["Ga", 1.0, 0.3333, 0.4125], ["N", 0.0, 0.5, 0.3995], ["N", 0.1667, 0.8333, 0.3995], ["N", 0.0, 0.0, 0.3995], ["N", 0.1667, 0.3333, 0.3995], ["N", 0.3333, 0.6667, 0.3995], ["N", 0.3333, 0.1667, 0.3995], ["N", 0.5, 0.5, 0.3995], ["N", 0.6667, 0.8333, 0.3995], ["N", 0.5, 0.0, 0.3995], ["N", 0.6667, 0.3333, 0.3995], ["N", 0.8333, 0.6667, 0.3995], ["N", 0.8333, 0.1667, 0.3995], ["Ga", 0.0, 0.5, 0.3596], ["Ga", 0.1667, 0.8333, 0.3596], ["Ga", 0.0, 0.0, 0.3596], ["Ga", 0.1667, 0.3333, 0.3596], ["Ga", 0.3333, 0.6667, 0.3596], ["Ga", 0.3333, 0.1667, 0.3596], ["Ga", 0.5, 0.5, 0.3596], ["Ga", 0.6667, 0.8333, 0.3596], ["Ga", 0.5, 0.0, 0.3596], ["Ga", 0.6667, 0.3333, 0.3596], ["Ga", 0.8333, 0.6667, 0.3596], ["Ga", 0.8333, 0.1667, 0.3596], ["N", 0.1667, 0.6667, 0.3466], ["N", 0.3333, 1.0, 0.3466], ["N", 0.1667, 0.1667, 0.3466], ["N", 0.3333, 0.5, 0.3466], ["N", 0.5, 0.8333, 0.3466], ["N", 0.5, 0.3333, 0.3466], ["N", 0.6667, 0.6667, 0.3466], ["N", 0.8333, 1.0, 0.3466], ["N", 0.6667, 0.1667, 0.3466], ["N", 0.8333, 0.5, 0.3466], ["N", 0.0, 0.8333, 0.3466], ["N", 1.0, 0.3333, 0.3466], ["H", 0.3333, 1.0, 0.3258], ["H", 0.1667, 0.1667, 0.3258], ["H", 0.3333, 0.5, 0.3258], ["H", 0.5, 0.8333, 0.3258], ["H", 0.6667, 0.6667, 0.3258], ["H", 0.6667, 0.1667, 0.3258], ["H", 0.8333, 0.5, 0.3258], ["H", 0.0, 0.8333, 0.3258], ["H", 1.0, 0.3333, 0.3258], ["Ga", 0.001, 0.5046, 0.0022], ["Ga", 0.1666, 0.835, 0.0024], ["Ga", 0.0024, 0.9983, 0.001], ["Ga", 0.1691, 0.331, 0.002], ["Ga", 0.326, 0.6605, 0.9998], ["Ga", 0.3316, 0.1644, 0.0008], ["Ga", 0.5034, 0.5073, 0.9996], ["Ga", 0.668, 0.837, 0.9994], ["Ga", 0.4976, 0.9988, 0.0003], ["Ga", 0.6716, 0.3311, 0.9996], ["Ga", 0.8286, 0.6628, 0.0005], ["Ga", 0.8422, 0.1706, 0.9989], ["N", 0.1682, 0.6698, 0.0144], ["N", 0.3363, 0.0016, 0.0145], ["N", 0.1673, 0.1653, 0.0147], ["N", 0.3351, 0.4992, 0.013], ["N", 0.496, 0.8293, 0.0113], ["N", 0.5034, 0.3356, 0.0106], ["N", 0.6676, 0.6723, 0.0136], ["N", 0.8367, 0.0029, 0.0126], ["N", 0.6704, 0.163, 0.012], ["N", 0.8313, 0.498, 0.0136], ["N", 0.9944, 0.8276, 0.0138], ["N", 0.0034, 0.3373, 0.0133], ["Ga", 0.1674, 0.6675, 0.0536], ["Ga", 0.3339, 0.0003, 0.0535], ["Ga", 0.1667, 0.1661, 0.0536], ["Ga", 0.334, 0.5002, 0.0529], ["Ga", 0.4994, 0.8325, 0.0522], ["Ga", 0.5005, 0.3338, 0.0521], ["Ga", 0.6672, 0.6679, 0.053], ["Ga", 0.8341, 0.0006, 0.0526], ["Ga", 0.6675, 0.1661, 0.0524], ["Ga", 0.8329, 0.5, 0.0532], ["Ga", 0.9988, 0.8323, 0.0532], ["Ga", 0.0001, 0.3335, 0.0531], ["N", 0.0, 0.5, 0.0659], ["N", 0.1667, 0.8333, 0.0659], ["N", 0.0, 0.0, 0.0659], ["N", 0.1667, 0.3333, 0.0659], ["N", 0.3333, 0.6667, 0.0659], ["N", 0.3333, 0.1667, 0.0659], ["N", 0.5, 0.5, 0.0659], ["N", 0.6667, 0.8333, 0.0659], ["N", 0.5, 0.0, 0.0659], ["N", 0.6667, 0.3333, 0.0659], ["N", 0.8333, 0.6667, 0.0659], ["N", 0.8333, 0.1667, 0.0659], ["Ga", 0.0, 0.5, 0.1057], ["Ga", 0.1667, 0.8333, 0.1057], ["Ga", 0.0, 0.0, 0.1057], ["Ga", 0.1667, 0.3333, 0.1057], ["Ga", 0.3333, 0.6667, 0.1057], ["Ga", 0.3333, 0.1667, 0.1057], ["Ga", 0.5, 0.5, 0.1057], ["Ga", 0.6667, 0.8333, 0.1057], ["Ga", 0.5, 0.0, 0.1057], ["Ga", 0.6667, 0.3333, 0.1057], ["Ga", 0.8333, 0.6667, 0.1057], ["Ga", 0.8333, 0.1667, 0.1057], ["N", 0.1667, 0.6667, 0.1188], ["N", 0.3333, 1.0, 0.1188], ["N", 0.1667, 0.1667, 0.1188], ["N", 0.3333, 0.5, 0.1188], ["N", 0.5, 0.8333, 0.1188], ["N", 0.5, 0.3333, 0.1188], ["N", 0.6667, 0.6667, 0.1188], ["N", 0.8333, 1.0, 0.1188], ["N", 0.6667, 0.1667, 0.1188], ["N", 0.8333, 0.5, 0.1188], ["N", 0.0, 0.8333, 0.1188], ["N", 1.0, 0.3333, 0.1188], ["Ga", 0.1667, 0.6667, 0.1586], ["Ga", 0.3333, 1.0, 0.1586], ["Ga", 0.1667, 0.1667, 0.1586], ["Ga", 0.3333, 0.5, 0.1586], ["Ga", 0.5, 0.8333, 0.1586], ["Ga", 0.5, 0.3333, 0.1586], ["Ga", 0.6667, 0.6667, 0.1586], ["Ga", 0.8333, 1.0, 0.1586], ["Ga", 0.6667, 0.1667, 0.1586], ["Ga", 0.8333, 0.5, 0.1586], ["Ga", 0.0, 0.8333, 0.1586], ["Ga", 1.0, 0.3333, 0.1586], ["N", 0.0, 0.5, 0.1716], ["N", 0.1667, 0.8333, 0.1716], ["N", 0.0, 0.0, 0.1716], ["N", 0.1667, 0.3333, 0.1716], ["N", 0.3333, 0.6667, 0.1716], ["N", 0.3333, 0.1667, 0.1716], ["N", 0.5, 0.5, 0.1716], ["N", 0.6667, 0.8333, 0.1716], ["N", 0.5, 0.0, 0.1716], ["N", 0.6667, 0.3333, 0.1716], ["N", 0.8333, 0.6667, 0.1716], ["N", 0.8333, 0.1667, 0.1716], ["Ga", 0.0, 0.5, 0.2115], ["Ga", 0.1667, 0.8333, 0.2115], ["Ga", 0.0, 0.0, 0.2115], ["Ga", 0.1667, 0.3333, 0.2115], ["Ga", 0.3333, 0.6667, 0.2115], ["Ga", 0.3333, 0.1667, 0.2115], ["Ga", 0.5, 0.5, 0.2115], ["Ga", 0.6667, 0.8333, 0.2115], ["Ga", 0.5, 0.0, 0.2115], ["Ga", 0.6667, 0.3333, 0.2115], ["Ga", 0.8333, 0.6667, 0.2115], ["Ga", 0.8333, 0.1667, 0.2115], ["N", 0.1667, 0.6667, 0.2245], ["N", 0.3333, 1.0, 0.2245], ["N", 0.1667, 0.1667, 0.2245], ["N", 0.3333, 0.5, 0.2245], ["N", 0.5, 0.8333, 0.2245], ["N", 0.5, 0.3333, 0.2245], ["N", 0.6667, 0.6667, 0.2245], ["N", 0.8333, 1.0, 0.2245], ["N", 0.6667, 0.1667, 0.2245], ["N", 0.8333, 0.5, 0.2245], ["N", 0.0, 0.8333, 0.2245], ["N", 1.0, 0.3333, 0.2245], ["H", 0.3333, 1.0, 0.2452], ["H", 0.1667, 0.1667, 0.2452], ["H", 0.3333, 0.5, 0.2452], ["H", 0.5, 0.8333, 0.2452], ["H", 0.6667, 0.6667, 0.2452], ["H", 0.6667, 0.1667, 0.2452], ["H", 0.8333, 0.5, 0.2452], ["H", 0.0, 0.8333, 0.2452], ["H", 1.0, 0.3333, 0.2452], ["Ta", 0.588, 0.8701, 0.8103], ["P", 0.6711, 0.3598, 0.712], ["P", 0.6605, 0.3281, 0.9362], ["O", 0.0322, 0.9921, 0.9642], ["O", 0.5681, 0.3935, 0.9443], ["P", 0.5156, 0.1206, 0.8032], ["O", 0.9037, 0.8582, 0.6948], ["O", 0.1711, 0.9866, 0.9236], ["P", 0.6497, 0.3879, 0.8297], ["O", 0.6803, 0.6149, 0.9179], ["O", 0.7246, 0.5691, 0.6539], ["O", 0.8555, 0.1421, 0.8846], ["O", 0.7174, 0.3589, 0.6811], ["O", 0.1679, 0.1755, 0.8514], ["O", 0.8643, 0.001, 0.6445], ["O", 0.9767, 0.7232, 0.901], ["O", 0.3776, 0.1924, 0.6082], ["O", 0.126, 0.1198, 0.6546], ["O", 0.164, 0.6702, 0.9251], ["O", 0.3225, 0.148, 0.7562], ["O", 0.1888, 0.9715, 0.8722], ["O", 0.5591, 0.1878, 0.7738], ["O", 0.597, 0.6971, 0.7966], ["O", 0.5084, 0.4768, 0.7477], ["O", 0.6261, 0.9891, 0.6386], ["O", 0.6425, 0.0248, 0.9276], ["O", 0.8122, 0.948, 0.9193], ["O", 0.2036, 0.9014, 0.7144], ["O", 0.2186, 0.7456, 0.8714], ["O", 0.4723, 0.9999, 0.9628], ["O", 0.4232, 0.8226, 0.7868], ["P", 0.7462, 0.9963, 0.6247], ["P", 0.1671, 0.5079, 0.6171], ["O", 0.1175, 0.5088, 0.7354], ["O", 0.9914, 0.0057, 0.8865], ["O", 0.1648, 0.8615, 0.9658], ["P", 0.289, 0.8307, 0.7926], ["P", 0.5075, 0.3279, 0.6173], ["O", 0.5152, 0.2312, 0.8229], ["P", 0.6437, 0.5646, 0.9462], ["O", 0.5925, 0.4848, 0.8144], ["P", 0.1042, 0.0351, 0.8622], ["O", 0.1599, 0.5281, 0.6481], ["O", 0.7108, 0.864, 0.6068], ["O", 0.0795, 0.4172, 0.9328], ["P", 0.0142, 0.7576, 0.6261], ["O", 0.2218, 0.8295, 0.7641], ["P", 0.2803, 0.866, 0.7335], ["O", 0.7384, 0.6036, 0.7723], ["O", 0.9859, 0.8596, 0.6425], ["O", 0.0107, 0.5412, 0.9654], ["P", 0.8868, 0.8278, 0.7238], ["O", 0.5702, 0.4254, 0.6961], ["O", 0.0332, 0.6659, 0.6481], ["P", 0.1344, 0.5687, 0.9471], ["P", 0.013, 0.0181, 0.638], ["P", 0.5018, 0.0242, 0.9326], ["O", 0.0329, 0.0348, 0.6067], ["P", 0.0405, 0.2731, 0.9464], ["O", 0.1625, 0.3007, 0.9645], ["P", 0.9152, 0.0749, 0.9006], ["O", 0.6405, 0.4181, 0.8594], ["O", 0.5461, 0.7649, 0.9217], ["O", 0.3007, 0.6373, 0.6065], ["O", 0.5131, 0.3236, 0.6492], ["O", 0.9146, 0.5286, 0.865], ["P", 0.172, 0.6708, 0.6614], ["P", 0.4462, 0.1434, 0.7488], ["P", 0.6567, 0.5667, 0.7433], ["O", 0.3004, 0.7978, 0.6551], ["O", 0.9015, 0.2055, 0.9614], ["P", 0.8472, 0.2189, 0.7163], ["O", 0.8291, 0.1321, 0.6069], ["O", 0.4344, 0.9997, 0.7403], ["O", 0.7751, 0.6128, 0.9643], ["O", 0.7721, 0.4034, 0.8157], ["O", 0.2968, 0.1274, 0.9644], ["Ta", 0.1789, 0.8202, 0.8977], ["O", 0.7158, 0.3079, 0.9632], ["O", 0.9597, 0.7826, 0.7424], ["O", 0.7124, 0.7073, 0.7285], ["O", 0.3162, 0.5587, 0.6996], ["O", 0.7653, 0.8967, 0.8319], ["O", 0.9313, 0.2618, 0.692], ["O", 0.822, 0.7186, 0.8144], ["O", 0.6949, 0.8958, 0.9635], ["O", 0.7641, 0.4125, 0.9146], ["O", 0.9977, 0.9176, 0.8404], ["Ta", 0.816, 0.5726, 0.8848], ["O", 0.3617, 0.0011, 0.8019], ["P", 0.8377, 0.8168, 0.8396], ["O", 0.3865, 0.9339, 0.914], ["O", 0.9083, 0.1994, 0.7454], ["P", 0.6799, 0.6242, 0.7991], ["O", 0.1694, 0.3745, 0.6094], ["O", 0.2638, 0.6019, 0.9641], ["O", 0.6114, 0.0687, 0.8124], ["O", 0.7152, 0.9789, 0.7711], ["O", 0.4918, 0.8088, 0.8392], ["P", 0.2197, 0.5903, 0.7142], ["P", 0.6621, 0.8903, 0.9329], ["O", 0.7699, 0.3006, 0.7244], ["O", 0.785, 0.7208, 0.8639], ["O", 0.5322, 0.2367, 0.724], ["P", 0.6368, 0.4385, 0.6678], ["O", 0.8887, 0.6659, 0.608], ["O", 0.0338, 0.5013, 0.6056], ["O", 0.549, 0.1813, 0.9247], ["O", 0.8838, 0.9605, 0.7399], ["O", 0.4993, 0.4568, 0.608], ["O", 0.1243, 0.6213, 0.6907], ["O", 0.5297, 0.5716, 0.9631], ["O", 0.1476, 0.8345, 0.6088], ["O", 0.0339, 0.1797, 0.9221], ["P", 0.1658, 0.9926, 0.9536], ["O", 0.3201, 0.755, 0.7256], ["P", 0.801, 0.0332, 0.7462], ["O", 0.7406, 0.492, 0.7311], ["O", 0.7269, 0.0505, 0.7194], ["O", 0.6422, 0.334, 0.607], ["O", 0.1884, 0.7453, 0.8129]]}, "structure_after_r2scan": {"lattice_angstrom": [[9.567, 5.524, 0.0], [-9.567, 5.524, 0.0], [0.0, 0.0, 49.13]], "sites_fractional": [["Ga", 0.0009, 0.4991, 0.5693], ["Ga", 0.1615, 0.8304, 0.5721], ["Ga", 0.9993, 0.002, 0.5709], ["Ga", 0.1667, 0.3354, 0.5727], ["Ga", 0.331, 0.6648, 0.5706], ["Ga", 0.3351, 0.1692, 0.5714], ["Ga", 0.5004, 0.4961, 0.5714], ["Ga", 0.6729, 0.8355, 0.5706], ["Ga", 0.5012, 1.0, 0.5678], ["Ga", 0.6665, 0.3342, 0.5704], ["Ga", 0.8381, 0.668, 0.5723], ["Ga", 0.8364, 0.1634, 0.5704], ["N", 0.1673, 0.6698, 0.5572], ["N", 0.332, 0.9982, 0.5596], ["N", 0.1698, 0.1709, 0.559], ["N", 0.336, 0.5, 0.5583], ["N", 0.5006, 0.8323, 0.559], ["N", 0.5005, 0.332, 0.5565], ["N", 0.6685, 0.6644, 0.5595], ["N", 0.8358, 0.9995, 0.556], ["N", 0.6678, 0.1665, 0.5586], ["N", 0.8338, 0.4997, 0.5582], ["N", 0.0, 0.8352, 0.5579], ["N", 0.0003, 0.3312, 0.5575], ["Ga", 0.1667, 0.6676, 0.5181], ["Ga", 0.3318, 0.9997, 0.5184], ["Ga", 0.167, 0.168, 0.5189], ["Ga", 0.3336, 0.4991, 0.5186], ["Ga", 0.5001, 0.8322, 0.5181], ["Ga", 0.4998, 0.3334, 0.5178], ["Ga", 0.6672, 0.6658, 0.519], ["Ga", 0.8344, 0.0001, 0.5175], ["Ga", 0.668, 0.1678, 0.518], ["Ga", 0.8335, 0.5005, 0.5184], ["Ga", 0.9996, 0.8336, 0.5185], ["Ga", 0.0006, 0.3328, 0.5182], ["N", 0.0, 0.5, 0.5052], ["N", 0.1667, 0.8333, 0.5052], ["N", 0.0, 0.0, 0.5052], ["N", 0.1667, 0.3333, 0.5052], ["N", 0.3333, 0.6667, 0.5052], ["N", 0.3333, 0.1667, 0.5052], ["N", 0.5, 0.5, 0.5052], ["N", 0.6667, 0.8333, 0.5052], ["N", 0.5, 0.0, 0.5052], ["N", 0.6667, 0.3333, 0.5052], ["N", 0.8333, 0.6667, 0.5052], ["N", 0.8333, 0.1667, 0.5052], ["Ga", 0.0, 0.5, 0.4654], ["Ga", 0.1667, 0.8333, 0.4654], ["Ga", 0.0, 0.0, 0.4654], ["Ga", 0.1667, 0.3333, 0.4654], ["Ga", 0.3333, 0.6667, 0.4654], ["Ga", 0.3333, 0.1667, 0.4654], ["Ga", 0.5, 0.5, 0.4654], ["Ga", 0.6667, 0.8333, 0.4654], ["Ga", 0.5, 0.0, 0.4654], ["Ga", 0.6667, 0.3333, 0.4654], ["Ga", 0.8333, 0.6667, 0.4654], ["Ga", 0.8333, 0.1667, 0.4654], ["N", 0.1667, 0.6667, 0.4523], ["N", 0.3333, 1.0, 0.4523], ["N", 0.1667, 0.1667, 0.4523], ["N", 0.3333, 0.5, 0.4523], ["N", 0.5, 0.8333, 0.4523], ["N", 0.5, 0.3333, 0.4523], ["N", 0.6667, 0.6667, 0.4523], ["N", 0.8333, 1.0, 0.4523], ["N", 0.6667, 0.1667, 0.4523], ["N", 0.8333, 0.5, 0.4523], ["N", 0.0, 0.8333, 0.4523], ["N", 1.0, 0.3333, 0.4523], ["Ga", 0.1667, 0.6667, 0.4125], ["Ga", 0.3333, 1.0, 0.4125], ["Ga", 0.1667, 0.1667, 0.4125], ["Ga", 0.3333, 0.5, 0.4125], ["Ga", 0.5, 0.8333, 0.4125], ["Ga", 0.5, 0.3333, 0.4125], ["Ga", 0.6667, 0.6667, 0.4125], ["Ga", 0.8333, 1.0, 0.4125], ["Ga", 0.6667, 0.1667, 0.4125], ["Ga", 0.8333, 0.5, 0.4125], ["Ga", 0.0, 0.8333, 0.4125], ["Ga", 1.0, 0.3333, 0.4125], ["N", 0.0, 0.5, 0.3995], ["N", 0.1667, 0.8333, 0.3995], ["N", 0.0, 0.0, 0.3995], ["N", 0.1667, 0.3333, 0.3995], ["N", 0.3333, 0.6667, 0.3995], ["N", 0.3333, 0.1667, 0.3995], ["N", 0.5, 0.5, 0.3995], ["N", 0.6667, 0.8333, 0.3995], ["N", 0.5, 0.0, 0.3995], ["N", 0.6667, 0.3333, 0.3995], ["N", 0.8333, 0.6667, 0.3995], ["N", 0.8333, 0.1667, 0.3995], ["Ga", 0.0, 0.5, 0.3596], ["Ga", 0.1667, 0.8333, 0.3596], ["Ga", 0.0, 0.0, 0.3596], ["Ga", 0.1667, 0.3333, 0.3596], ["Ga", 0.3333, 0.6667, 0.3596], ["Ga", 0.3333, 0.1667, 0.3596], ["Ga", 0.5, 0.5, 0.3596], ["Ga", 0.6667, 0.8333, 0.3596], ["Ga", 0.5, 0.0, 0.3596], ["Ga", 0.6667, 0.3333, 0.3596], ["Ga", 0.8333, 0.6667, 0.3596], ["Ga", 0.8333, 0.1667, 0.3596], ["N", 0.1667, 0.6667, 0.3466], ["N", 0.3333, 1.0, 0.3466], ["N", 0.1667, 0.1667, 0.3466], ["N", 0.3333, 0.5, 0.3466], ["N", 0.5, 0.8333, 0.3466], ["N", 0.5, 0.3333, 0.3466], ["N", 0.6667, 0.6667, 0.3466], ["N", 0.8333, 1.0, 0.3466], ["N", 0.6667, 0.1667, 0.3466], ["N", 0.8333, 0.5, 0.3466], ["N", 0.0, 0.8333, 0.3466], ["N", 1.0, 0.3333, 0.3466], ["H", 0.3333, 1.0, 0.3258], ["H", 0.1667, 0.1667, 0.3258], ["H", 0.3333, 0.5, 0.3258], ["H", 0.5, 0.8333, 0.3258], ["H", 0.6667, 0.6667, 0.3258], ["H", 0.6667, 0.1667, 0.3258], ["H", 0.8333, 0.5, 0.3258], ["H", 0.0, 0.8333, 0.3258], ["H", 1.0, 0.3333, 0.3258], ["Ga", 0.9996, 0.5043, 0.0022], ["Ga", 0.165, 0.8354, 0.002], ["Ga", 0.0006, 0.9982, 0.001], ["Ga", 0.1674, 0.3308, 0.0018], ["Ga", 0.3245, 0.6604, 0.9996], ["Ga", 0.3297, 0.164, 0.0001], ["Ga", 0.5021, 0.5081, 0.9995], ["Ga", 0.6666, 0.8379, 0.9991], ["Ga", 0.4962, 0.9988, 0.9995], ["Ga", 0.6705, 0.3315, 0.9988], ["Ga", 0.8269, 0.6628, 0.0], ["Ga", 0.8405, 0.1702, 0.9984], ["N", 0.1669, 0.6704, 0.0143], ["N", 0.3352, 0.0019, 0.0142], ["N", 0.1663, 0.1655, 0.0146], ["N", 0.3336, 0.4993, 0.013], ["N", 0.4945, 0.8296, 0.0113], ["N", 0.5021, 0.3357, 0.0103], ["N", 0.6667, 0.6733, 0.0135], ["N", 0.8356, 0.0034, 0.0126], ["N", 0.6691, 0.1634, 0.0116], ["N", 0.8296, 0.4979, 0.0134], ["N", 0.9929, 0.8275, 0.0138], ["N", 0.0019, 0.3369, 0.0133], ["Ga", 0.1673, 0.6677, 0.0534], ["Ga", 0.3339, 0.0004, 0.0532], ["Ga", 0.1667, 0.1662, 0.0534], ["Ga", 0.3337, 0.5001, 0.0528], ["Ga", 0.4991, 0.8327, 0.052], ["Ga", 0.5004, 0.3337, 0.0518], ["Ga", 0.6672, 0.6683, 0.0528], ["Ga", 0.8339, 0.0007, 0.0524], ["Ga", 0.6673, 0.166, 0.0521], ["Ga", 0.8325, 0.5, 0.053], ["Ga", 0.9985, 0.8322, 0.0531], ["Ga", 0.9999, 0.3333, 0.053], ["N", 0.0, 0.5, 0.0659], ["N", 0.1667, 0.8333, 0.0659], ["N", 0.0, 0.0, 0.0659], ["N", 0.1667, 0.3333, 0.0659], ["N", 0.3333, 0.6667, 0.0659], ["N", 0.3333, 0.1667, 0.0659], ["N", 0.5, 0.5, 0.0659], ["N", 0.6667, 0.8333, 0.0659], ["N", 0.5, 0.0, 0.0659], ["N", 0.6667, 0.3333, 0.0659], ["N", 0.8333, 0.6667, 0.0659], ["N", 0.8333, 0.1667, 0.0659], ["Ga", 0.0, 0.5, 0.1057], ["Ga", 0.1667, 0.8333, 0.1057], ["Ga", 0.0, 0.0, 0.1057], ["Ga", 0.1667, 0.3333, 0.1057], ["Ga", 0.3333, 0.6667, 0.1057], ["Ga", 0.3333, 0.1667, 0.1057], ["Ga", 0.5, 0.5, 0.1057], ["Ga", 0.6667, 0.8333, 0.1057], ["Ga", 0.5, 0.0, 0.1057], ["Ga", 0.6667, 0.3333, 0.1057], ["Ga", 0.8333, 0.6667, 0.1057], ["Ga", 0.8333, 0.1667, 0.1057], ["N", 0.1667, 0.6667, 0.1188], ["N", 0.3333, 1.0, 0.1188], ["N", 0.1667, 0.1667, 0.1188], ["N", 0.3333, 0.5, 0.1188], ["N", 0.5, 0.8333, 0.1188], ["N", 0.5, 0.3333, 0.1188], ["N", 0.6667, 0.6667, 0.1188], ["N", 0.8333, 1.0, 0.1188], ["N", 0.6667, 0.1667, 0.1188], ["N", 0.8333, 0.5, 0.1188], ["N", 0.0, 0.8333, 0.1188], ["N", 1.0, 0.3333, 0.1188], ["Ga", 0.1667, 0.6667, 0.1586], ["Ga", 0.3333, 1.0, 0.1586], ["Ga", 0.1667, 0.1667, 0.1586], ["Ga", 0.3333, 0.5, 0.1586], ["Ga", 0.5, 0.8333, 0.1586], ["Ga", 0.5, 0.3333, 0.1586], ["Ga", 0.6667, 0.6667, 0.1586], ["Ga", 0.8333, 1.0, 0.1586], ["Ga", 0.6667, 0.1667, 0.1586], ["Ga", 0.8333, 0.5, 0.1586], ["Ga", 0.0, 0.8333, 0.1586], ["Ga", 1.0, 0.3333, 0.1586], ["N", 0.0, 0.5, 0.1716], ["N", 0.1667, 0.8333, 0.1716], ["N", 0.0, 0.0, 0.1716], ["N", 0.1667, 0.3333, 0.1716], ["N", 0.3333, 0.6667, 0.1716], ["N", 0.3333, 0.1667, 0.1716], ["N", 0.5, 0.5, 0.1716], ["N", 0.6667, 0.8333, 0.1716], ["N", 0.5, 0.0, 0.1716], ["N", 0.6667, 0.3333, 0.1716], ["N", 0.8333, 0.6667, 0.1716], ["N", 0.8333, 0.1667, 0.1716], ["Ga", 0.0, 0.5, 0.2115], ["Ga", 0.1667, 0.8333, 0.2115], ["Ga", 0.0, 0.0, 0.2115], ["Ga", 0.1667, 0.3333, 0.2115], ["Ga", 0.3333, 0.6667, 0.2115], ["Ga", 0.3333, 0.1667, 0.2115], ["Ga", 0.5, 0.5, 0.2115], ["Ga", 0.6667, 0.8333, 0.2115], ["Ga", 0.5, 0.0, 0.2115], ["Ga", 0.6667, 0.3333, 0.2115], ["Ga", 0.8333, 0.6667, 0.2115], ["Ga", 0.8333, 0.1667, 0.2115], ["N", 0.1667, 0.6667, 0.2245], ["N", 0.3333, 1.0, 0.2245], ["N", 0.1667, 0.1667, 0.2245], ["N", 0.3333, 0.5, 0.2245], ["N", 0.5, 0.8333, 0.2245], ["N", 0.5, 0.3333, 0.2245], ["N", 0.6667, 0.6667, 0.2245], ["N", 0.8333, 1.0, 0.2245], ["N", 0.6667, 0.1667, 0.2245], ["N", 0.8333, 0.5, 0.2245], ["N", 0.0, 0.8333, 0.2245], ["N", 1.0, 0.3333, 0.2245], ["H", 0.3333, 1.0, 0.2452], ["H", 0.1667, 0.1667, 0.2452], ["H", 0.3333, 0.5, 0.2452], ["H", 0.5, 0.8333, 0.2452], ["H", 0.6667, 0.6667, 0.2452], ["H", 0.6667, 0.1667, 0.2452], ["H", 0.8333, 0.5, 0.2452], ["H", 0.0, 0.8333, 0.2452], ["H", 1.0, 0.3333, 0.2452], ["Ta", 0.5583, 0.8845, 0.817], ["P", 0.6427, 0.3473, 0.7159], ["P", 0.6499, 0.3271, 0.9354], ["O", 0.0258, 0.9924, 0.9642], ["O", 0.5606, 0.395, 0.9442], ["P", 0.4785, 0.1271, 0.8049], ["O", 0.7719, 0.8694, 0.6935], ["O", 0.1595, 0.9835, 0.9231], ["P", 0.619, 0.4005, 0.8284], ["O", 0.6733, 0.6176, 0.9179], ["O", 0.7035, 0.5636, 0.6574], ["O", 0.851, 0.1515, 0.8858], ["O", 0.7006, 0.3579, 0.6852], ["O", 0.1713, 0.1743, 0.8519], ["O", 0.859, 0.0001, 0.6442], ["O", 0.9627, 0.7105, 0.9011], ["O", 0.3765, 0.1924, 0.6083], ["O", 0.1211, 0.1204, 0.6545], ["O", 0.1588, 0.6722, 0.9259], ["O", 0.2857, 0.1299, 0.754], ["O", 0.1619, 0.9519, 0.8706], ["O", 0.5215, 0.1786, 0.7745], ["O", 0.5585, 0.7119, 0.8004], ["O", 0.4528, 0.4418, 0.7519], ["O", 0.6216, 0.9955, 0.6338], ["O", 0.6334, 0.0268, 0.9268], ["O", 0.8049, 0.9518, 0.9192], ["O", 0.159, 0.8694, 0.7189], ["O", 0.2008, 0.7272, 0.8723], ["O", 0.4632, 0.996, 0.9623], ["O", 0.3827, 0.8232, 0.7959], ["P", 0.7472, 0.9984, 0.6235], ["P", 0.163, 0.509, 0.6178], ["O", 0.0612, 0.474, 0.7351], ["O", 0.9804, 0.0078, 0.8856], ["O", 0.1572, 0.8603, 0.9655], ["P", 0.2501, 0.8358, 0.7988], ["P", 0.5062, 0.3268, 0.6182], ["O", 0.4803, 0.2464, 0.8222], ["P", 0.6387, 0.5662, 0.9461], ["O", 0.5603, 0.4994, 0.8151], ["P", 0.0914, 0.0312, 0.8611], ["O", 0.1522, 0.5252, 0.6488], ["O", 0.7129, 0.8644, 0.6062], ["O", 0.0789, 0.4186, 0.9323], ["P", 0.0057, 0.7542, 0.6272], ["O", 0.1849, 0.8164, 0.7694], ["P", 0.2385, 0.8405, 0.7385], ["O", 0.6889, 0.6221, 0.7712], ["O", 0.9816, 0.8582, 0.6443], ["O", 0.0066, 0.537, 0.9655], ["P", 0.7842, 0.8049, 0.7183], ["O", 0.5358, 0.4065, 0.6977], ["O", 0.0199, 0.6581, 0.6485], ["P", 0.1313, 0.5682, 0.9471], ["P", 0.008, 0.0159, 0.6384], ["P", 0.4905, 0.0221, 0.932], ["O", 0.0291, 0.0253, 0.6071], ["P", 0.0383, 0.2743, 0.946], ["O", 0.1593, 0.3011, 0.9644], ["P", 0.909, 0.0789, 0.9004], ["O", 0.6193, 0.4284, 0.8586], ["O", 0.5394, 0.7667, 0.9233], ["O", 0.2963, 0.6389, 0.6073], ["O", 0.5061, 0.3162, 0.6498], ["O", 0.8942, 0.5244, 0.862], ["P", 0.1569, 0.6631, 0.6635], ["P", 0.4103, 0.1231, 0.749], ["P", 0.5949, 0.5436, 0.7446], ["O", 0.2844, 0.7921, 0.6578], ["O", 0.8995, 0.2088, 0.9611], ["P", 0.8049, 0.2003, 0.7199], ["O", 0.8401, 0.1343, 0.6062], ["O", 0.3956, 0.9752, 0.7434], ["O", 0.7703, 0.6123, 0.964], ["O", 0.7359, 0.4134, 0.8126], ["O", 0.2903, 0.1253, 0.9639], ["Ta", 0.1639, 0.8119, 0.8969], ["O", 0.7082, 0.3072, 0.9621], ["O", 0.8802, 0.7569, 0.7261], ["O", 0.6223, 0.664, 0.7252], ["O", 0.2798, 0.5382, 0.7036], ["O", 0.7417, 0.9031, 0.8353], ["O", 0.8689, 0.2234, 0.6935], ["O", 0.7907, 0.7307, 0.813], ["O", 0.6923, 0.907, 0.9638], ["O", 0.7493, 0.4087, 0.9131], ["O", 0.9787, 0.9285, 0.8384], ["Ta", 0.8015, 0.5696, 0.883], ["O", 0.3235, 0.0097, 0.8041], ["P", 0.8188, 0.8246, 0.8395], ["O", 0.3751, 0.9323, 0.9135], ["O", 0.877, 0.1733, 0.7465], ["P", 0.6423, 0.6396, 0.7996], ["O", 0.167, 0.3765, 0.6098], ["O", 0.2605, 0.6013, 0.9642], ["O", 0.5708, 0.0776, 0.8171], ["O", 0.6815, 0.9954, 0.7786], ["O", 0.4816, 0.8373, 0.8482], ["P", 0.1777, 0.5646, 0.7172], ["P", 0.6563, 0.8955, 0.9332], ["O", 0.7497, 0.3017, 0.7291], ["O", 0.78, 0.726, 0.8634], ["O", 0.505, 0.2097, 0.7241], ["P", 0.618, 0.4311, 0.671], ["O", 0.8787, 0.6672, 0.6089], ["O", 0.0303, 0.5018, 0.6058], ["O", 0.5352, 0.1796, 0.9247], ["O", 0.7816, 0.9024, 0.7454], ["O", 0.499, 0.4559, 0.6084], ["O", 0.0984, 0.6084, 0.6917], ["O", 0.5269, 0.575, 0.9635], ["O", 0.1383, 0.828, 0.6095], ["O", 0.0308, 0.1802, 0.9219], ["P", 0.1581, 0.991, 0.9531], ["O", 0.2705, 0.7218, 0.7322], ["P", 0.7466, 0.0172, 0.7514], ["O", 0.6894, 0.4726, 0.7361], ["O", 0.6678, 0.0432, 0.7266], ["O", 0.6406, 0.3328, 0.6075], ["O", 0.1436, 0.764, 0.8191]]}, "definitions": "The barrier for holes is the channel's valence edge less the insulator's, and that for electrons is the insulator's conduction edge less the channel's. By our own rule, the glass's valence edge passes over one filled level for every 20 anions, which in oxides usually puts it 0.2 to 0.7 eV under the highest, and with nitrogen can put it further. Its conduction edge passes over up to as many empty levels that are spread over fewer than ten atoms.", "notes_on_the_results": {"why_null": "Most of this design's stacks have no gap, so charge can cross their interfaces and pin the line-up. The mean barriers are left null, as are those of each stack with no gap."}, "run_times": ["r²SCAN and HSE06 on the channel's crystal (4 atoms): 11 s on 16 vCPUs (Intel Xeon).", "melt, quench and vibrations of the glass with PET-MAD, 6 runs (105 atoms): 2,203 to 3,036 s each on 4 vCPUs (AMD EPYC).", "r²SCAN relaxation of the glass in the DFT code, 6 runs (105 atoms): 554 to 1,867 s each on 16 vCPUs (AMD EPYC, Intel Xeon).", "levels of the glass in the DFT code, once with HSE06 and twice with dielectric-dependent PBE0, 6 runs (105 atoms): 266 to 428 s each on 16 vCPUs (AMD EPYC).", "melt and quench of the insulator on the channel with PET-MAD, 10 runs (289 atoms): 848 to 1,522 s each on 16 vCPUs (AMD EPYC, Intel Xeon).", "r²SCAN relaxation of the stack in the DFT code, 10 runs (379 atoms): 625 to 2,402 s each on 16 vCPUs (AMD EPYC, Intel Xeon)."]}